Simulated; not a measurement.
{"series": "Ions by the loss of Br from MF3Br, in the gas", "what_changes": "the central atom, M", "about": "These values are gathered from the members' own records, and the series may have further members that aren't given here. A pair of members is compared in the methods that have both. The methods disagree on it if two put it in opposite orders, each by more than any stated margin, and it's otherwise too close to tell if one is within that margin. Signs are counted likewise. A percentage is null where the mean size is within the margin. Agreement between methods doesn't show that they're right.", "quantities": [{"quantity": "the threshold at 0 K of dissociative attachment, with the electron on what is lost, in eV", "methods_and_checks": ["A threshold is the least energy that an electron has to bring for the parts at rest, with no barrier or resonance calculated, and a negative one means that the step gives out energy. Single points in PySCF, in a triple-zeta basis with diffuse functions (quadruple zeta for CCSD(T)), on ωB97X-D3(BJ) structures, with a shared spin–orbit shift and, unless the value is vertical, zero-point energy. A member may never have been made. Each ion has the lowest form that any start reached. Other isomers weren't searched for, and may lie lower. Thresholds of attachment aren't checked against measurements."], "members": [{"member": "e⁻ + CF3Br → CF3 + Br⁻", "ωB97M-V": -0.25, "PBE0-D3(BJ)": -0.35, "r²SCAN-D4": -0.42, "B2GP-PLYP-D3(BJ)": -0.38, "CCSD(T)": -0.3}, {"member": "e⁻ + SiF3Br → SiF3 + Br⁻", "ωB97M-V": 1.02, "PBE0-D3(BJ)": 0.9, "r²SCAN-D4": 0.85, "B2GP-PLYP-D3(BJ)": 0.94, "CCSD(T)": 0.99}, {"member": "e⁻ + GeF3Br → GeF3 + Br⁻", "ωB97M-V": 0.06, "PBE0-D3(BJ)": 0.1, "r²SCAN-D4": 0.04, "B2GP-PLYP-D3(BJ)": 0.16, "CCSD(T)": 0.2}, {"member": "e⁻ + SnF3Br → SnF3 + Br⁻", "ωB97M-V": -0.27, "PBE0-D3(BJ)": -0.25, "r²SCAN-D4": -0.31, "B2GP-PLYP-D3(BJ)": -0.19, "CCSD(T)": -0.15}, {"member": "e⁻ + SF3Br → SF3 + Br⁻", "ωB97M-V": -1.49, "PBE0-D3(BJ)": -1.47, "r²SCAN-D4": -1.49, "B2GP-PLYP-D3(BJ)": -1.54, "CCSD(T)": -1.47}], "agreement": {"margin": 0.05, "all methods": {"on_each_member's_sign": {"agree": 4, "disagree": 0, "too_close_to_tell": 1}, "on_each_pair's_order": {"agree": 9, "disagree": 0, "too_close_to_tell": 1}}, "PBE0-D3(BJ) against ωB97M-V": {"on_each_member's_sign": {"agree": 5, "disagree": 0}, "on_each_pair's_order": {"agree": 9, "disagree": 0, "too_close_to_tell": 1}, "mean_difference": -0.028, "mean_absolute_difference_as_percent_of_the_mean_size": 9.7, "mean_absolute_difference_in_changes_between_members_as_percent_of_their_mean_size": 8.2}, "r²SCAN-D4 against ωB97M-V": {"on_each_member's_sign": {"agree": 4, "disagree": 0, "too_close_to_tell": 1}, "on_each_pair's_order": {"agree": 9, "disagree": 0, "too_close_to_tell": 1}, "mean_difference": -0.08, "mean_absolute_difference_as_percent_of_the_mean_size": 12.9, "mean_absolute_difference_in_changes_between_members_as_percent_of_their_mean_size": 9.2}, "B2GP-PLYP-D3(BJ) against ωB97M-V": {"on_each_member's_sign": {"agree": 5, "disagree": 0}, "on_each_pair's_order": {"agree": 9, "disagree": 0, "too_close_to_tell": 1}, "mean_difference": -0.016, "mean_absolute_difference_as_percent_of_the_mean_size": 14.2, "mean_absolute_difference_in_changes_between_members_as_percent_of_their_mean_size": 11.6}, "CCSD(T) against ωB97M-V": {"on_each_member's_sign": {"agree": 5, "disagree": 0}, "on_each_pair's_order": {"agree": 9, "disagree": 0, "too_close_to_tell": 1}, "mean_difference": 0.04, "mean_absolute_difference_as_percent_of_the_mean_size": 11.7, "mean_absolute_difference_in_changes_between_members_as_percent_of_their_mean_size": 9.9}}}, {"quantity": "the threshold at 0 K of dissociative ionisation, in eV", "methods_and_checks": ["A threshold is the least energy that an electron has to bring for the parts at rest, with no barrier or resonance calculated, and a negative one means that the step gives out energy. Single points in PySCF, in a triple-zeta basis with diffuse functions (quadruple zeta for CCSD(T)), on ωB97X-D3(BJ) structures, with a shared spin–orbit shift and, unless the value is vertical, zero-point energy. A member may never have been made. Each ion has the lowest form that any start reached. Other isomers weren't searched for, and may lie lower. The check that follows covers only the members that are marked as within it. On 16 measured thresholds of dissociative ionisation (of halomethanes, three hydrides and three carbonyls), ωB97M-V is off by a mean of 0.25 eV (2.1%), which passes the limit of 3% that was set beforehand, as do its trends."], "members": [{"member": "e⁻ + CF3Br → CF3⁺ + Br + 2 e⁻", "note": "It's within the check.", "ωB97M-V": 11.89, "PBE0-D3(BJ)": 12.0, "r²SCAN-D4": 12.03, "B2GP-PLYP-D3(BJ)": 11.92, "CCSD(T)": 11.99}, {"member": "e⁻ + SiF3Br → SiF3⁺ + Br + 2 e⁻", "ωB97M-V": 13.25, "PBE0-D3(BJ)": 13.4, "r²SCAN-D4": 13.42, "B2GP-PLYP-D3(BJ)": 13.28, "CCSD(T)": 13.32}, {"member": "e⁻ + GeF3Br → GeF3⁺ + Br + 2 e⁻", "ωB97M-V": 13.41, "PBE0-D3(BJ)": 13.51, "r²SCAN-D4": 13.57, "B2GP-PLYP-D3(BJ)": 13.48, "CCSD(T)": 13.49}, {"member": "e⁻ + SnF3Br → SnF3⁺ + Br + 2 e⁻", "ωB97M-V": 13.11, "PBE0-D3(BJ)": 13.17, "r²SCAN-D4": 13.22, "B2GP-PLYP-D3(BJ)": 13.2, "CCSD(T)": 13.2}, {"member": "e⁻ + SF3Br → SF3⁺ + Br + 2 e⁻", "ωB97M-V": 10.01, "PBE0-D3(BJ)": 10.24, "r²SCAN-D4": 10.35, "B2GP-PLYP-D3(BJ)": 10.05, "CCSD(T)": 10.01}], "agreement": {"margin": 0.05, "all methods": {"on_each_member's_sign": {"agree": 5, "disagree": 0}, "on_each_pair's_order": {"agree": 10, "disagree": 0}}, "PBE0-D3(BJ) against ωB97M-V": {"on_each_member's_sign": {"agree": 5, "disagree": 0}, "on_each_pair's_order": {"agree": 10, "disagree": 0}, "mean_difference": 0.13, "mean_absolute_difference_as_percent_of_the_mean_size": 1.1, "mean_absolute_difference_in_changes_between_members_as_percent_of_their_mean_size": 4.8}, "r²SCAN-D4 against ωB97M-V": {"on_each_member's_sign": {"agree": 5, "disagree": 0}, "on_each_pair's_order": {"agree": 10, "disagree": 0}, "mean_difference": 0.184, "mean_absolute_difference_as_percent_of_the_mean_size": 1.5, "mean_absolute_difference_in_changes_between_members_as_percent_of_their_mean_size": 6.0}, "B2GP-PLYP-D3(BJ) against ωB97M-V": {"on_each_member's_sign": {"agree": 5, "disagree": 0}, "on_each_pair's_order": {"agree": 10, "disagree": 0}, "mean_difference": 0.052, "mean_absolute_difference_as_percent_of_the_mean_size": 0.4, "mean_absolute_difference_in_changes_between_members_as_percent_of_their_mean_size": 2.0}, "CCSD(T) against ωB97M-V": {"on_each_member's_sign": {"agree": 5, "disagree": 0}, "on_each_pair's_order": {"agree": 10, "disagree": 0}, "mean_difference": 0.068, "mean_absolute_difference_as_percent_of_the_mean_size": 0.6, "mean_absolute_difference_in_changes_between_members_as_percent_of_their_mean_size": 2.7}}}, {"quantity": "the threshold at 0 K of dissociative attachment, with the electron on what remains, in eV", "methods_and_checks": ["A threshold is the least energy that an electron has to bring for the parts at rest, with no barrier or resonance calculated, and a negative one means that the step gives out energy. Single points in PySCF, in a triple-zeta basis with diffuse functions (quadruple zeta for CCSD(T)), on ωB97X-D3(BJ) structures, with a shared spin–orbit shift and, unless the value is vertical, zero-point energy. A member may never have been made. Each ion has the lowest form that any start reached. Other isomers weren't searched for, and may lie lower. Thresholds of attachment aren't checked against measurements."], "members": [{"member": "e⁻ + CF3Br → CF3⁻ + Br", "ωB97M-V": 1.15, "PBE0-D3(BJ)": 1.42, "r²SCAN-D4": 1.4, "B2GP-PLYP-D3(BJ)": 1.19, "CCSD(T)": 1.19}, {"member": "e⁻ + SiF3Br → SiF3⁻ + Br", "ωB97M-V": 1.7, "PBE0-D3(BJ)": 1.87, "r²SCAN-D4": 2.02, "B2GP-PLYP-D3(BJ)": 1.86, "CCSD(T)": 1.86}, {"member": "e⁻ + GeF3Br → GeF3⁻ + Br", "ωB97M-V": -0.53, "PBE0-D3(BJ)": -0.3, "r²SCAN-D4": -0.24, "B2GP-PLYP-D3(BJ)": -0.34, "CCSD(T)": -0.31}, {"member": "e⁻ + SnF3Br → SnF3⁻ + Br", "ωB97M-V": -1.17, "PBE0-D3(BJ)": -1.01, "r²SCAN-D4": -0.96, "B2GP-PLYP-D3(BJ)": -1.15, "CCSD(T)": -1.07}, {"member": "e⁻ + SF3Br → SF3⁻ + Br", "ωB97M-V": -1.2, "PBE0-D3(BJ)": -0.98, "r²SCAN-D4": -0.85, "B2GP-PLYP-D3(BJ)": -1.24, "CCSD(T)": -1.21}], "agreement": {"margin": 0.05, "all methods": {"on_each_member's_sign": {"agree": 5, "disagree": 0}, "on_each_pair's_order": {"agree": 9, "disagree": 1}}, "PBE0-D3(BJ) against ωB97M-V": {"on_each_member's_sign": {"agree": 5, "disagree": 0}, "on_each_pair's_order": {"agree": 9, "disagree": 0, "too_close_to_tell": 1}, "mean_difference": 0.21, "mean_absolute_difference_as_percent_of_the_mean_size": 18.3, "mean_absolute_difference_in_changes_between_members_as_percent_of_their_mean_size": 3.4}, "r²SCAN-D4 against ωB97M-V": {"on_each_member's_sign": {"agree": 5, "disagree": 0}, "on_each_pair's_order": {"agree": 9, "disagree": 0, "too_close_to_tell": 1}, "mean_difference": 0.284, "mean_absolute_difference_as_percent_of_the_mean_size": 24.7, "mean_absolute_difference_in_changes_between_members_as_percent_of_their_mean_size": 4.3}, "B2GP-PLYP-D3(BJ) against ωB97M-V": {"on_each_member's_sign": {"agree": 5, "disagree": 0}, "on_each_pair's_order": {"agree": 9, "disagree": 0, "too_close_to_tell": 1}, "mean_difference": 0.074, "mean_absolute_difference_as_percent_of_the_mean_size": 7.8, "mean_absolute_difference_in_changes_between_members_as_percent_of_their_mean_size": 7.4}, "CCSD(T) against ωB97M-V": {"on_each_member's_sign": {"agree": 5, "disagree": 0}, "on_each_pair's_order": {"agree": 9, "disagree": 0, "too_close_to_tell": 1}, "mean_difference": 0.102, "mean_absolute_difference_as_percent_of_the_mean_size": 9.2, "mean_absolute_difference_in_changes_between_members_as_percent_of_their_mean_size": 7.1}}}]}